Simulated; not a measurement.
{"subject": "Segregation of Bi to the coincidence interface of Cu(111) with Ta-terminated WC-type TaN(0001)", "series": ["Guests at the coincidence interface of Cu(111) with Ta-terminated WC-type TaN(0001), in which the guest changes", "Bi at the interfaces of Cu (fcc), in which the other material or the faces that meet changes"], "method": "Plane-wave PAW r²SCAN, at a cutoff of 510 eV, with no spin–orbit coupling, zero-point energy or entropy. The periodic cell has 147 sites and one guest for every 0.66 nm² of the interface, 8.8 Å from its images. Its size is fixed, and its second interface, whose atoms are held, is 14.7 Å away across the Cu. The learned potential PET-MAD proposed forms at the interface from 19 starts. r²SCAN relaxed 6 of those forms, mostly the likeliest to be lowest. The perfect crystal, in a cell of 108 sites, was searched likewise. The starts had the guest both on sites and in holes, and an atom that it replaces goes to the perfect crystal. A guest beside a vacancy wasn't tried, and a large one may lie lower there. Nor was it tried on the sites of the TaN or inside that, where it may lie lower. Relaxations ran to 0.015 eV/Å, looser than the program's default, on 6 k-points with a Gaussian smearing of 0.25 eV. Each energy is a single point on 33 k-points, at a smearing of 0.15 eV, with a search for lower electronic states, extrapolated to no smearing. In those the program solves a few k-points and interpolates to the rest, which isn't its default, and the search's trials take a coarser mesh. The other cells' meshes are about as dense. The other methods are such single points on r²SCAN's lowest structures, scaled to their own volume of Cu: PBEsol (480 eV, lengths × 0.9964) and RPBE (480 eV, lengths × 1.0269). Neighbours are an element's atoms up to 1.25 times as far as its nearest. A segregation energy is a form's energy less that of the guest's lowest form in the perfect crystal, so a negative one means that the interface binds it. Whether the guest would dissolve or precipitate isn't tested.", "known_errors": "In our tests on 6 cases at interfaces, twice the area moved the lowest segregation energy by 0.04 eV on average (8% of the mean size, and at most 0.11 eV), and the change in the work of separation by 0.07 eV on average (8% of the mean size, and at most 0.18 eV). Harder searches on other potentials found a form over 0.05 eV lower, in the bulk or at the interface, in none of 20 random cases, and on the faces in 4 of 20. None of those tests had a compound wire or SiO2. ", "lab_check": "Too few measurements could be compared to pass or fail our segregation energies at interfaces. Against the only one, a loosely measured enthalpy at Al's interface with Al₂O₃, r²SCAN bound the guest too weakly, by 57% of the measured size.", "clean_interface": {"method": "r²SCAN", "surface_cells_of_wire_and_partner": [4, 3], "angle_between_their_shortest_lattice_vectors_deg": 30.0, "wire_strain_percent": 0, "partner_principal_strains_percent": [-0.6, -0.6], "wire_thickness_A": 14.7, "partner_thickness_A": 11.0, "wire_atoms_in_a_full_layer": 12, "wire_atoms_added_at_the_interface": 0, "wires_outer_layers": [{"atoms": 12, "spacing_from_the_partners_first_layer_A": 2.31}], "pairs_across_the_interface": {"Cu-N": {"shortest_A": 3.84}, "Cu-Ta": {"shortest_A": 2.54, "within_3.62_A": {"pairs_per_nm2": 54.2, "mean_A": 2.9}}}, "work_of_separation_J_m2": 3.86, "work_of_parting_one_layer_within_the_wire_J_m2": 3.1, "found_by": "learned potentials' searches over translations and the number of the wire's atoms, with the lowest forms relaxed in r²SCAN. The orientation and termination were chosen, and the interface was kept sharp."}, "in_the_perfect_crystal": [{"form": "in place of Cu", "r²SCAN": {"site_without_the_guest": {"neighbours": "12 Cu at a mean 2.53 Å", "Voronoi_volume_A3": 11.4}, "guest_to_neighbours_A": {"Cu": [2.67, 2.67, 2.67, 2.67, 2.67, 2.67, 2.67, 2.67, 2.67, 2.67, 2.67, 2.67]}, "guest_Voronoi_volume_A3": 13.4, "largest_move_of_the_host_A": 0.14, "guest_Bader_charge_e": 0.14}}], "at_the_interface": [{"form": "in place of Cu, 1.2 Å from the plane (the roomiest site)", "such_places_per_nm2": 13.55, "r²SCAN": {"site_without_the_guest": {"neighbours": "9 Cu at a mean 2.54 Å and 3 Ta at a mean 2.93 Å", "Voronoi_volume_A3": 12.6}, "guest_to_neighbours_A": {"Cu": [2.5, 2.57, 2.67, 2.69, 2.7, 2.73, 2.73, 2.74, 2.78], "Ta": [2.72, 3.16, 3.23]}, "guest_Voronoi_volume_A3": 14.6, "largest_move_of_the_host_A": 0.23, "guest_Bader_charge_e": -0.07, "segregation_energy_eV": -0.12}}, {"form": "in place of Cu, 3.2 Å from the plane", "such_places_per_nm2": 13.55, "r²SCAN": {"site_without_the_guest": {"neighbours": "12 Cu at a mean 2.53 Å", "Voronoi_volume_A3": 11.5}, "guest_to_neighbours_A": {"Cu": [2.6, 2.62, 2.64, 2.64, 2.66, 2.66, 2.66, 2.69, 2.7, 2.7, 2.72, 2.76]}, "guest_Voronoi_volume_A3": 13.5, "largest_move_of_the_host_A": 0.24, "guest_Bader_charge_e": 0.12, "segregation_energy_eV": -0.1}}, {"form": "in place of Cu, 3.2 Å from the plane (the tightest site)", "such_places_per_nm2": 4.52, "r²SCAN": {"site_without_the_guest": {"neighbours": "12 Cu at a mean 2.53 Å", "Voronoi_volume_A3": 11.5}, "guest_to_neighbours_A": {"Cu": [2.62, 2.62, 2.62, 2.67, 2.67, 2.67, 2.69, 2.69, 2.69, 2.71, 2.71, 2.71]}, "guest_Voronoi_volume_A3": 13.5, "largest_move_of_the_host_A": 0.21, "guest_Bader_charge_e": 0.13, "segregation_energy_eV": -0.04}}, {"form": "in place of Cu, 1.1 Å from the plane", "such_places_per_nm2": 4.52, "r²SCAN": {"site_without_the_guest": {"neighbours": "9 Cu at a mean 2.54 Å and 3 Ta at a mean 2.82 Å", "Voronoi_volume_A3": 12.3}, "guest_to_neighbours_A": {"Cu": [2.53, 2.54, 2.55, 2.67, 2.67, 2.68, 2.76, 2.76, 2.76], "Ta": [2.93, 2.96, 2.97]}, "guest_Voronoi_volume_A3": 14.2, "largest_move_of_the_host_A": 0.26, "guest_Bader_charge_e": -0.16, "segregation_energy_eV": 0.02}}, {"form": "near a site of Cu, whose atom it has pushed into a hole, 1.2 Å from the plane", "such_places_per_nm2": 13.55, "r²SCAN": {"site_without_the_guest": {"neighbours": "9 Cu at a mean 2.54 Å and 3 Ta at a mean 2.93 Å", "Voronoi_volume_A3": 12.6}, "guest_off_that_site_A": 0.82, "guest_to_neighbours_A": {"Cu": [2.46, 2.5, 2.52, 2.53, 2.55, 2.69, 2.72, 2.77, 2.98], "Ta": [2.86, 2.93, 3.46, 3.57]}, "guest_Voronoi_volume_A3": 13.9, "largest_move_of_the_host_but_for_the_pushed_atom_A": 0.93, "guest_Bader_charge_e": -0.03, "segregation_energy_eV": 1.33}}, {"form": "interstitial, 1.3 Å from the plane", "such_places_per_nm2": 4.52, "r²SCAN": {"nearest_site_of_the_clean_cell_A": 1.47, "guest_to_neighbours_A": {"Cu": [2.46, 2.46, 2.46, 2.65, 2.65, 2.66, 2.66, 2.66, 2.67], "Ta": [3.0, 3.0, 3.01]}, "guest_Voronoi_volume_A3": 13.5, "largest_move_of_the_host_A": 1.02, "guest_Bader_charge_e": -0.09, "segregation_energy_eV": 1.33}}], "lowest_form": {"segregation_energy_eV": {"r²SCAN": -0.12, "PBEsol": -0.09, "RPBE": -0.25}, "agreement": "The methods agree on the sign. In r²SCAN, PBEsol and RPBE the interface binds the guest. They span 0.16 eV, or 64% of the largest."}, "cohesion": {"method": "The cell is parted between its two materials by 13 Å of vacuum, with a dipole correction, and relaxed. The change in the work of separation is the guest's energy on the faces less that in its lowest form at the interface (Rice and Wang's measure), so a positive one strengthens it and a negative one embrittles it. This is ideal brittle parting, with no plasticity, and it matters only as far as the guest gathers there. r²SCAN relaxed 4 of the potential's forms on the faces. The two materials stay joined at the cell's second interface.", "lab_check": "This sort missed its lab check, of the sign of a guest's effect on adhesion. With the guest in the lowest form that counted on either face, r²SCAN (in some cases r²SCAN+rVV10) had the right sign in 12 of 13 cases where it lowers a measured adhesion, and in 6 of 11 where it raises one (3 of 11 before we found values on oxides' faces unsound, and stopped counting them). With the guest kept on the wire's face those were 9 of 13 and 9 of 11. Most of the measurements are loose, and a bare face can be far more reactive than a real one.", "doubts": ["Some of these results are doubtful; see the notes after them."], "with_the_guest_on_the_face_of_the_wire": {"form": "in place of Cu, 1.0 Å beyond the outermost plane of the face of Cu", "r²SCAN": {"site_without_the_guest": {"neighbours": "9 Cu at a mean 2.52 Å"}, "guest_off_that_site_A": 1.02, "guest_to_neighbours_A": {"Cu": [2.75, 2.75, 2.75, 2.75, 2.75, 2.75, 3.34, 3.34, 3.34]}, "largest_move_of_the_host_A": 0.06, "guest_Bader_charge_e": 0.07, "change_in_work_function_eV": -0.33, "segregation_energy_eV": -2.77}, "change_in_work_of_separation_eV_per_guest": {"r²SCAN": -2.64, "PBEsol": -2.51, "RPBE": -1.97}, "at_this_coverage": {"r²SCAN": {"J_m2": -0.64, "percent_of_the_clean_work": -16.5}}, "agreement": "The methods agree on the sign. In r²SCAN, PBEsol and RPBE it lowers the work of this parting, which isn't the easiest. They span 0.67 eV, or 25% of the largest."}, "with_the_guest_on_the_face_of_the_other_material": {"form": "added, 2.4 Å beyond the outermost plane of the face of TaN", "r²SCAN": {"guest_to_neighbours_A": {"Ta": [2.91, 2.91, 2.91], "N": [3.78]}, "largest_move_of_the_host_A": 0.05, "guest_Bader_charge_e": -0.47, "change_in_work_function_eV": -0.27, "segregation_energy_eV": -3.95}, "change_in_work_of_separation_eV_per_guest": {"r²SCAN": -3.83, "PBEsol": -3.53}, "at_this_coverage": {"r²SCAN": {"J_m2": -0.92, "percent_of_the_clean_work": -23.9}}}, "notes_on_the_results": {"doubts": ["In r²SCAN, on the faces, the cell without the guest is magnetic, which may be an artefact.", "The clean Cu parts more easily within itself, so this isn't where the joint would break, and its own atoms may also gain by staying on the other face."]}}, "structure": {"about": "The lowest form at the interface, relaxed in r²SCAN, in Å, from the guest outwards. The interface is normal to z.", "cell": [[7.585, 4.379, 0.0], [-7.585, 4.379, 0.0], [0.0, 0.0, 25.724]], "atoms": "Bi 0.00 0.00 0.00; Cu 1.28 2.14 0.13; Cu 1.24 0.58 -2.18; Cu -1.49 0.58 -2.14; Cu 2.66 -0.33 0.12; Cu -1.72 2.08 0.11; Ta -0.63 -0.93 2.47; Cu -0.16 -1.69 -2.14; Cu 0.96 -2.56 0.05; Cu -2.72 -0.33 0.05; Cu -1.43 -2.38 0.12; Ta 1.93 0.61 2.43; Ta -0.56 2.07 2.41; Cu -0.17 2.69 -2.02; Cu 2.36 -1.68 -2.01; Cu -2.67 -1.68 -2.06; Ta 1.96 -2.32 2.41; N 0.25 0.59 3.89; Ta -3.13 0.61 2.41; Cu -0.11 4.01 0.09; Cu 3.58 1.98 0.00; Cu 2.39 2.77 -2.07; Cu 3.68 0.54 -2.05; Cu -0.15 1.28 -4.14; Cu -2.72 2.77 -2.01; Cu 1.12 -0.91 -4.14; Cu -3.92 0.56 -2.05; Cu -1.42 -0.91 -4.14; Cu -4.03 1.92 0.12; Ta -0.60 -3.77 2.41; N 0.26 -2.34 3.89; Ta -3.11 -2.32 2.39; N -2.29 -0.87 3.89; N 2.78 -0.86 3.87; N -2.27 2.05 3.87; Cu 2.42 1.30 -4.15; Cu 5.04 -0.03 0.06; Cu -2.70 1.31 -4.13; Ta 4.45 -0.89 2.39; Cu -5.14 -0.12 0.02; Cu -0.15 -3.12 -4.13; N 2.78 2.05 3.87; N 0.25 3.52 3.87; Ta -0.59 -0.87 5.31; Cu 1.11 3.46 -4.10; Cu -1.42 3.46 -4.08; Cu 3.62 -0.91 -4.09; Ta 1.94 0.59 5.30; Ta -0.59 2.05 5.30; Cu -3.93 -0.89 -4.12; Ta 1.94 -2.33 5.30; Ta -3.12 0.59 5.30; Cu -0.15 -0.17 -6.19; N -4.81 0.59 3.87; Ta -5.66 -0.87 2.40; Ta -0.59 -3.79 5.30; Cu 4.93 1.28 -4.11; Cu 6.22 0.54 -2.03; Ta -3.12 -2.33 5.30; N 5.30 0.58 3.86; Cu 1.11 2.02 -6.18; Cu 2.37 -0.17 -6.18; Cu -1.42 2.02 -6.17; Cu 1.11 -2.36 -6.17; Cu -2.68 -0.16 -6.18; Cu -5.22 1.27 -4.09; Cu -1.41 -2.36 -6.18; N 0.25 0.59 6.75; Cu -6.48 0.51 -2.04; Ta 4.47 -0.87 5.29; N 0.25 -2.33 6.75; N -2.28 -0.87 6.75; N 2.78 -0.87 6.74; N -2.28 2.05 6.74; Cu 3.65 2.03 -6.17; Cu -0.16 4.20 -6.16; N 2.78 2.05 6.74; Cu -3.96 2.02 -6.16; N 0.25 3.51 6.74; Ta -5.65 -0.87 5.30; Cu 4.90 -0.18 -6.15; Cu -5.22 -0.17 -6.16; Ta -0.59 -0.87 8.19; N -4.81 0.59 6.74; Cu 1.10 0.57 -8.23; Cu -1.42 0.57 -8.23; Cu -0.15 -1.63 -8.23; Ta 1.94 0.59 8.19; Ta -0.59 2.05 8.19; N 5.31 0.59 6.74; Cu -0.16 2.76 -8.22; Cu 2.37 -1.62 -8.22; Ta 1.94 -2.33 8.19; Ta -3.12 0.59 8.19; Cu -2.68 -1.61 -8.22; Cu 2.38 2.75 -8.22; Cu 3.64 0.57 -8.22; Ta -0.59 -3.79 8.19; Cu -2.69 2.75 -8.21; Ta -3.12 -2.33 8.19; Cu -3.96 0.57 -8.21; Ta 4.47 -0.87 8.19; N 0.25 0.58 9.61; N 0.26 -2.33 9.61; N -2.28 -0.87 9.61; Ta -5.65 -0.87 8.19; N 2.78 -0.87 9.61; N -2.27 2.04 9.61; N 2.79 2.04 9.61; N 0.25 3.51 9.61; Cu 6.15 0.56 -8.21; Cu -0.18 1.35 -10.27; Cu 1.10 -0.88 -10.28; Cu -1.39 -0.89 -10.27; Cu -6.49 0.56 -8.22; Cu 2.34 1.27 -10.27; Cu -2.72 1.27 -10.27; Cu -0.19 -3.11 -10.27; N -4.81 0.58 9.61; Cu 1.14 3.49 -10.27; Cu 3.67 -0.89 -10.27; Cu -1.43 3.49 -10.27; N 5.31 0.58 9.61; Cu -3.96 -0.88 -10.28; Ta -0.60 -0.90 11.08; Ta 1.93 0.61 11.08; Ta -0.56 2.05 11.08; Cu 4.88 1.35 -10.27; Ta 1.96 -2.33 11.08; Ta -3.13 0.61 11.08; Cu -5.24 1.34 -10.27; Ta -0.60 -3.77 11.08; Ta -3.09 -2.33 11.08; Ta 4.46 -0.90 11.08; Cu -0.08 0.00 -12.33; Ta -5.66 -0.90 11.08; Cu 2.44 -0.30 -12.33; Cu 0.92 -2.33 -12.33; Cu 1.10 2.04 -12.37; Cu -1.61 2.05 -12.33; Cu -2.61 -0.30 -12.33; Cu -1.43 -2.33 -12.37; Cu 3.45 2.05 -12.33; Cu -0.08 4.08 -12.33; Cu -3.96 2.04 -12.37; Cu 4.98 0.00 -12.33; Cu -5.14 0.00 -12.33"}, "run_times": ["relaxations with the learned potential PET-MAD, which propose the guest's sites, 3 runs (108 to 147 atoms): 131 to 244 s each on 16 vCPUs (AMD EPYC, Intel Xeon).", "r²SCAN relaxation, 4 runs (108 to 109 atoms): 95 to 650 s each on 8 vCPUs (AMD EPYC, Intel Xeon).", "r²SCAN single point, with a search for lower electronic states, in the DFT code, 3 runs (108 to 147 atoms): 36 to 220 s each on one H200.", "r²SCAN single point, with a search for lower electronic states, in the DFT code (108 atoms): 1,172 s on 16 vCPUs (AMD EPYC 9755).", "PBEsol stresses of the perfect crystal, for its lattice, in the DFT code (1 atoms): 4 s on 16 vCPUs (AMD EPYC).", "PBEsol single point, with a search for lower electronic states, in the DFT code, 2 runs (108 to 147 atoms): 527 to 542 s each on 16 vCPUs (AMD EPYC, Intel Xeon).", "PBEsol single point, with a search for lower electronic states, in the DFT code, 2 runs (108 to 147 atoms): 22 to 85 s each on one H200.", "RPBE stresses of the perfect crystal, for its lattice, in the DFT code (1 atoms): 5 s on 16 vCPUs (AMD EPYC).", "RPBE single point, with a search for lower electronic states, in the DFT code, 2 runs (108 to 147 atoms): 251 to 888 s each on 16 vCPUs (AMD EPYC, Intel Xeon).", "RPBE single point, with a search for lower electronic states, in the DFT code, 5 runs (108 to 148 atoms): 30 to 137 s each on one H100.", "r²SCAN relaxation, in which at least one calculation stopped for want of memory, 10 runs: 510 to 5,476 s each on 8 vCPUs (AMD EPYC, Intel Xeon).", "r²SCAN relaxation, 8 runs (147 to 148 atoms): 336 to 965 s each on 16 vCPUs (AMD EPYC, Intel Xeon).", "r²SCAN relaxation, 8 runs (147 to 148 atoms): 19 to 36 s each on one H100.", "r²SCAN single point, with a search for lower electronic states, in the DFT code, 9 runs (147 to 148 atoms): 58 to 172 s each on one H100.", "PBEsol single point, with a search for lower electronic states, in the DFT code, 4 runs (147 to 148 atoms): 34 to 91 s each on one H100.", "r²SCAN single point, with a search for lower electronic states, in the DFT code, in which at least one calculation stopped for want of memory (147 atoms): 4,611 s on 16 vCPUs (AMD EPYC).", "RPBE single point, with a search for lower electronic states, in the DFT code (147 atoms): 85 s on one H200."]}